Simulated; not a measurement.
{"formula": "SrY5", "space_group": "Cm", "property": "electric field gradients and quadrupole couplings", "method": {"name": "r²SCAN", "program": "dft", "known_error": "In our tests on 74 crystals, none a known magnet or with a U, 83 quadrupole couplings lay typically 10% from the measured ones, but small ones can be far off, and in four salts with nearly degenerate d orbitals Fe's Mössbauer splittings were mostly 1.6 to 3 times too large."}, "notes": ["The gradients are for atoms at rest. Vzz is the tensor's principal value of largest size. A coupling is the size of eQVzz/h, for the isotope's tabulated quadrupole moment Q (Stone, IAEA, INDC(NDS)-0833, 2021). A site's number counts its element's sites in the structure's order.", "The gradients are those of the magnetic state, whose order, uneven filling of the orbitals or slight distortion can give a site a gradient or an asymmetry that the structure's symmetry forbids. Where it makes a site's atoms differ, the largest is given. An NQR line leaves out the hyperfine field of that order, which would split it.", "The remaining notes are on the crystal's structure and ground state.", "r²SCAN can give a metal moments that are too large, or that the real one lacks, and can choose the wrong order."], "values": {"sites": {"Sr": {"Vzz_1e21_V_per_m2": 2.33, "asymmetry": 0.8, "Vzz_axis": "along b (towards a neighbouring Sr)", "isotope": "87Sr", "quadrupole_coupling_size_MHz": 17.2, "highest_NQR_line_MHz": 2.72}, "Y1": {"Vzz_1e21_V_per_m2": 1.95, "asymmetry": 0.32}, "Y2": {"Vzz_1e21_V_per_m2": 1.15, "asymmetry": 0.8}, "Y3": {"Vzz_1e21_V_per_m2": 2.33, "asymmetry": 0.3}, "Y4": {"Vzz_1e21_V_per_m2": -2.98, "asymmetry": 0.24}, "Y5": {"Vzz_1e21_V_per_m2": 3.76, "asymmetry": 0.32}}}, "structure": {"cell": {"a": 13.62, "b": 3.714, "c": 8.795, "beta": 104.27}, "sites": [["Sr", "2a", 0, 0, 0], ["Y", "2a", 0.0568, 0, 0.6035], ["Y", "2a", 0.3262, 0, 0.6579], ["Y", "2a", 0.3825, 0, 0.2889], ["Y", "2a", 0.6688, 0, 0.341], ["Y", "2a", 0.7272, 0, 0.9383]], "relaxed_in": "r²SCAN", "starting_structure": "a calculated one from the Alexandria database"}, "ground_state": {"method": "r²SCAN", "program": "dft", "energy_above_hull_meV_per_atom": 92, "magnetic_order": "antiferromagnetic"}, "notes_on_the_results": {"notes": ["At Y1, Y2, Y3, Y4 and Y5, a coarser mesh of k-points may change the gradient by up to a quarter, or by 0.04 × 10²¹ V/m² where it is small."]}, "run_times": {"this_property": ["r²SCAN single point with electric field gradients, 2 runs (12 atoms, spin-polarised): 3.9 min (216 k-points) and 4.2 min (432 k-points) on 16 vCPUs."]}}